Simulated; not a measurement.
{"formula": "CdMoTeO6", "space_group": "P-42_1m", "property": "point defect", "of": {"defect": "N on O's site", "site": ["O", "4e", 0.2823, 0.7823, 0.7869]}, "method": {"name": "HSE06 supercell at one k-point, with the atoms held where r²SCAN+rVV10 left them after a search in PBEsol, and corrected for its size", "program": "VASP 6.6.1, with our DFT code for the band gap and the permittivities, and pydefect 0.10.1 for the correction"}, "notes": ["Charges from +3 to −1 were calculated, in a supercell of 72 atoms whose images lie 10.5 Å apart. There, at one mean-value k-point, away from Γ, VASP relaxed 21 defect structures with PBEsol, and then, with r²SCAN+rVV10, the best at each charge that the defect held. A relaxation stops, often at its first step in the second functional, once it is predicted to gain under 4 meV more in the first or 8 meV in the second, and that gain is counted. One that runs out of steps may have up to 50 meV left. The size correction (after Kumagai and Oba) uses a static permittivity of 8 to 31 by axis. Of three sites it is on the one that is lowest at a charge of −1, by 0.29 and 0.41 eV in PBEsol. Its other charges were started only there, and on another site its levels may differ.", "In such a compound of Mo, HSE06's gap may be too wide as well as too narrow, and the levels' depths err with it.", "The remaining notes are on the crystal's structure and ground state.", "In a wide-gap oxide of Ti, V, Nb, Ta, Mo or W, the gap in r²SCAN+rVV10 is typically 0 to 15% below the measured edge of absorption, by our tests."], "caution": "Some of these results are doubtful; see the notes after them.", "structure": {"cell": {"a": 5.261, "c": 8.991}, "sites": [["Cd", "2a", 0, 0, 0], ["Mo", "2c", 0, 0.5, 0.3155], ["Te", "2c", 0, 0.5, 0.7383], ["O", "4e", 0.1821, 0.6821, 0.4321], ["O", "4e", 0.2823, 0.7823, 0.7869], ["O", "4e", 0.306, 0.806, 0.1258]], "relaxed_in": "r²SCAN+rVV10", "starting_structure": "a measured one from the Crystallography Open Database"}, "values": {"host_band_gap_eV": 4.32, "stable_charges": [3, -1], "further_charges_may_be_stable": true, "transition_levels": [{"charges": "+3/-1", "above_valence_band_eV": 1.51, "below_conduction_band_eV": 2.82}]}, "ground_state": {"method": "r²SCAN+rVV10", "program": "our DFT code", "energy_above_hull_meV_per_atom": 9, "magnetic_order": "none"}, "notes_on_the_results": {"notes": ["VASP then ran HSE06 on five of the defect's structures and on the perfect cell, with the atoms held. Those are the states that were stable in r²SCAN or might become so, and the hybrid hasn't tested any other charge. The valence-band top is the perfect cell's highest level, moved by r²SCAN's step from its k-point to the true top, and the gap of 4.3 eV is HSE06's by our DFT code. These values leave out spin–orbit coupling, which narrows the ground state's gap by 0.03 eV.", "As the Fermi level rises through the gap, the defect's charge goes from +3 to −1. (+3/−1) lies 1.51 eV above the valence-band top and 2.82 eV below the conduction-band bottom. It takes more than one electron at once (negative U), and there the charge +2 lies 0.10 eV higher, +1 lies 0.75 eV higher and 0 lies 0.12 eV higher.", "Counting from the valence-band top, the study from r²SCAN+rVV10's energies, in the same gap, has (+3/0) at 1.37 eV; (0/−1) at 1.44 eV.", "At a charge of −1, it has 1 Mo at 1.87 Å and 1 Te at 2.00 Å, where O had 1 Mo at 1.86 Å and 1 Te at 2.15 Å. At a charge of +3, with two unpaired electrons and 81% of the atoms' spin on one N and one O, it has 1 O at 1.22 Å and 1 Mo at 2.06 Å, where O had 1 Mo at 1.86 Å and 1 Te at 2.15 Å (of which 1 Te is now 2.67 Å away), and lies 0.3 Å off the site, and one O atom has moved 1.2 Å towards the defect's site.", "At a charge of +3, HSE06 leaves a force of 0.8 eV/Å, net of any in the perfect cell, on an atom, so that state might gain up to some tenths of an eV by relaxing.", "No charge more positive than +3 was calculated, though it may reach one, so a level may be missing. Each charge's spin was chosen at a k-point that splits degenerate levels, and in PBEsol unless another came close there, so a higher one may be the true one. Only the nearest neighbours are listed, so longer bonds may be left out."], "on_the_method": {"known_error": "Only two deep acceptors' levels were checked, which were 0.06 and 0.13 eV deeper than measured."}}, "run_times": {"this_property": ["Our DFT code, r²SCAN single point, 2 runs (18 atoms): 18 s (36 k-points) and 24 s (150 k-points) on 4 vCPUs (AMD EPYC).", "Our DFT code, r²SCAN single point with band energies, 3 runs (18 atoms, 36 k-points): from 20 s (bands at 29 k-points) to 32 s (bands at 45 k-points) on 4 vCPUs (AMD EPYC), summing to 72 s.", "Our DFT code, HSE06 single point with band energies (18 atoms, 32 k-points, bands at 3 k-points): 69 s on 16 vCPUs (AMD EPYC).", "Our DFT code, r²SCAN single point with band energies (18 atoms, 72 k-points, bands at 4 k-points): 15 s on 4 vCPUs (AMD EPYC).", "Our DFT code, r²SCAN DFPT Γ-point phonons, permittivity and Born charges with their ground state (18 atoms, 36 k-points, further k-points of its own for the field's response): 37 s on 16 vCPUs (AMD EPYC).", "pydefect, finite-size charge corrections, 27 runs: 2 to 3 s each on 4 vCPUs, summing to 64 s.", "Its runs, timed or not, include those on the perfect crystal, and the semilocal search for the defect's structures."]}}